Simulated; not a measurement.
{"formula": "Nb3Ru4Zn", "space_group": "P4/mmm", "property": "optical response and colour of a metal", "method": {"name": "r²SCAN", "program": "dft", "known_error": "In our tests on 21 metals, its reflectance near 633 nm missed the measured one by 4 percentage points in the median, but by 19 to 28 in copper, TiN and AuAl₂, and in an earlier test by 38 in VN."}, "notes": ["The spectrum is that of independent particles, without local fields or spin–orbit coupling. The free electrons' damping isn't calculated, but taken as 0.1 eV. The transitions between bands are smeared by 0.1 eV, and their lifetimes, which would smooth peaks and dips, are left out.", "A reflectance is a flat surface's at normal incidence, and the colour is that of its mirror reflection in daylight. They and ε are means over polarisations. The film is free-standing and has that mean ε, and the sunlight is AM1.5G. The sphere is far smaller than the wavelength, and a value for a range is a mean over photon energy.", "The lowest plasmon is taken as the first energy at which ε₁ rises through zero with an ε₂ under 2, or under 5 if that zero is sharp. The strongest peak of energy loss can lie far higher. Over 8 eV ε₁ often grazes zero, so the plasmon can be many eV wide, and another zero could have counted. Its energy hasn't been tested against measurement."], "values": {"unscreened_plasma_energy_of_free_electrons_eV": 3.45, "polarisation_of_plasmon_and_onset": "none, as they are those of the mean ε", "lowest_plasmon_eV": 13.67, "interband_onset_eV": null, "reflectance_percent": {"450 nm": 58, "550 nm": 61, "633 nm": 57, "650 nm": 57}, "permittivity_at_633_nm": {"ε1": 17, "ε2": 33}, "interband_ε2": {"0.5 eV": 46, "0.75 eV": 41, "1 eV": 28, "1.25 eV": 30, "1.5 eV": 37, "2 eV": 34, "3 eV": 31, "5 eV": 14}, "colour_CIELAB": {"L*": 82, "a*": -2, "b*": 1, "C*": 3}, "sunlight_absorbed_by_an_opaque_piece_percent": 41, "daylight_through_a_10_nm_film_percent": 11, "width_of_hyperbolic_range_eV": 0.0, "absorption_of_a_small_sphere_in_water_um2_per_um3": {"400 to 700 nm": 7.0, "700 to 1350 nm": 2.7}, "mean_interband_ε2_from_800_to_2500_nm": 35}, "structure": {"cell": {"a": 4.409, "c": 6.226}, "sites": [["Nb", "1a", 0, 0, 0], ["Nb", "1b", 0, 0, 0.5], ["Nb", "1c", 0.5, 0.5, 0], ["Ru", "4i", 0, 0.5, 0.2523], ["Zn", "1d", 0.5, 0.5, 0.5]], "relaxed_in": "r²SCAN", "starting_structure": "a calculated one from the Alexandria database"}, "ground_state": {"method": "r²SCAN", "program": "dft", "energy_above_hull_meV_per_atom": 13, "magnetic_order": "none"}, "notes_on_the_results": {"notes": ["The free electrons' plasma energy is 3.45 eV (3.4 across c and 3.5 along c). The mean ε₁ first rises through zero at 0.48 eV, but with an ε₂ of 56 that is too damped to count as a plasmon. The lowest zero that is sharp, or has little loss, is the plasmon at 13.67 eV.", "Up to 8 eV, the mean ε₂ of the transitions between bands has a local peak of 39 at 2.2 eV. It is already over 1 at 0.3 eV, the lowest energy that is looked at, so no onset is given. A clear window, in which it stays under 1 just above the plasmon, is looked for only where the plasmon lies under 5 eV.", "At 633 nm, depending on the polarisation, it reflects 57% across c and 59% along c, a contrast of 2 points.", "The absorption of a small sphere of it in water has no strong, clear peak between 0.5 and 5 eV, but rises to 33 μm² per μm³ by 5 eV. The sphere's plasmon needs ε₁ near −3.5 and a small ε₂.", "From 3.12 eV to 3.67 eV, ε₁ is negative for one polarisation and positive for another, and that is the widest of several such stretches. But to count as hyperbolic it has to be larger in size than ε₂ in both, and no such range is 0.05 eV wide. Within that stretch it comes nearest at 3.44 eV, where ε is −4.2 + 28i across c and 4.5 + 30i along c.", "The remaining notes are on the crystal's structure and ground state.", "The crystal lies 13 meV per atom above another structure of this formula, one built by analogy with a form of MgNb₃Ru₄, in space group I4/mmm."]}, "run_times": {"this_property": ["r²SCAN single point with independent-particle optics (8 atoms, 490 k-points, 245-point k-mesh for the optics, 132 bands, k·p interpolation between the k-points): 77 s on 4 vCPUs (AMD EPYC)."]}}